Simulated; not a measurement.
{"formula": "SrZnAsF", "space_group": "P4/nmm", "property": "point defect", "of": {"defect": "Li on Zn's site"}, "method": {"name": "r²SCAN supercell at one k-point, searched from several starting structures in PBEsol, corrected for its size, and set against HSE06's band edges", "program": "VASP 6.6.1, with our DFT code for the band edges and the permittivity, and pydefect 0.10.1 for the correction", "known_error": "Twenty-four acceptors' levels were 0.26 eV from measured ones on average, and mostly too deep; formation energies were 0.5 eV off for Schottky and Frenkel pairs, nearly all in halides, and a like calculation of neutral oxygen vacancies was 0.8 eV off."}, "notes": ["Charges from +1 to −1 were calculated, in a supercell of 64 atoms whose images lie 11.6 Å apart. There, at one mean-value k-point, away from Γ, VASP relaxed seven defect structures with PBEsol, and then, with r²SCAN, the best at each charge that the defect held. A relaxation stops, often at its first step in the second functional, once it is predicted to gain under 4 meV more in the first or 8 meV in the second, and that gain is counted. One that runs out of steps may have up to 50 meV left. The size correction (after Kumagai and Oba) uses a static permittivity of 13.1 to 17.0 by axis.", "Only the nearest neighbours are listed, so longer bonds may be left out."], "caution": "Some of these results are doubtful; see the notes after them.", "values": {"stable_charges": null, "transition_levels": null, "formation_energy_with_fermi_level_at_valence_band_top_eV": null, "formation_energy_with_fermi_level_in_mid_gap_eV": null}, "structure": {"origin_choice": 2, "cell": {"a": 4.099, "c": 9.124}, "sites": [["Sr", "2c", 0.25, 0.25, 0.3468], ["Zn", "2a", 0.75, 0.25, 0], ["As", "2c", 0.25, 0.25, 0.8318], ["F", "2b", 0.75, 0.25, 0.5]], "relaxed_in": "r²SCAN", "starting_structure": "a calculated one from the Materials Project"}, "ground_state": {"method": "r²SCAN", "program": "our DFT code", "energy_above_hull_meV_per_atom": 0, "magnetic_order": "none"}, "notes_on_the_results": {"notes": ["The band edges are HSE06's, by our DFT code, 1.5 eV apart. Aligned by the mean electrostatic potential, HSE06's valence-band top lies 0.22 eV below r²SCAN's, and its conduction-band bottom 0.21 eV above r²SCAN's, whose gap is 1.07 eV with the supercell's settings. Unless it is said below, a deep level stays put while those edges move, so its depth changes by that edge's shift.", "The defect's levels aren't settled, since at a charge of +1 a run didn't finish or didn't settle.", "The study goes on without counting those runs of the defect, so none of the numbers below is settled. That leaves no calculated state at a charge of +1, though one there may be stable. It may lie far lower, so any formation energy below may be far too high, and any charge beyond those that were calculated is a guess. As the Fermi level rises through the gap, the defect's charge goes from 0 to −1. (0/−1) is shallow: no deeper state of its hole was found, and a hydrogen-like model with a calculated band mass of 0.73 free-electron masses binds it by roughly 0.04 eV.", "At a charge of −1, it has 4 As at 2.60 Å and 4 Zn at 2.83 Å, where Zn had 4 As at 2.56 Å and 4 Zn at 2.90 Å.", "Formation energy, not settled: −0.53 eV with the Fermi level in mid-gap (0.18 eV at the valence-band top and −1.28 eV at the conduction-band bottom), under the conditions of growth that favour the defect most, with chemical potentials, counted from the elements at 0 K, of −1.06 eV for Li and −0.60 eV for Zn, in equilibrium with solid SrAs from the Materials Project and solid LiF from the Materials Project. Where the energy is below zero, the defect would form until it had moved the Fermi level.", "At a charge of +1 at least one starting structure didn't settle, or rearranged the whole cell, and is left out.", "The remaining notes are on the crystal's structure and ground state.", "At its size, the gap in r²SCAN is typically 20 to 40% too narrow, by our tests, and can be under half the real one."]}, "run_times": {"this_property": ["Our DFT code, r²SCAN single point (8 atoms, 64 k-points): 6 s on 4 vCPUs (AMD EPYC).", "Our DFT code, HSE06 single point (8 atoms, 147 k-points): 24 s on 16 vCPUs (AMD EPYC).", "Our DFT code, r²SCAN single point with band energies (8 atoms, 128 k-points, bands at 4 k-points): 12 s on 4 vCPUs (Intel Xeon).", "Our DFT code, r²SCAN DFPT Γ-point phonons, permittivity and Born charges with their ground state (8 atoms, 144 k-points, 1,152-point k-mesh for the density and further k-points of its own for the field's response): 74 s on 16 vCPUs (AMD EPYC).", "pydefect, finite-size charge corrections, 5 runs: 2 s each on 4 vCPUs (Intel Xeon), summing to 10 s.", "Its runs, timed or not, include those on the perfect crystal, and any on an element, but not those behind its hull of competing phases."]}}